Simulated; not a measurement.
{"series": "WSSe (S–W–Se from the bottom) on WSSe (Se–W–S from the bottom), parallel", "what_changes": "the density of added electrons", "about": "These values are gathered from the members' own records, and the series may have further members that aren't given here. A pair of members is compared in the methods that have both. The methods disagree on it if two put it in opposite orders, each by more than any stated margin, and it's otherwise too close to tell if one is within that margin. Signs are counted likewise. A percentage is null where the mean size is within the margin. Agreement between methods doesn't show that they're right.", "quantities": [{"quantity": "the potential's step in the first hollow (AbA BcB), in mV", "methods_and_checks": ["Plane-wave PAW DFT in VASP, for free-standing layers with static nuclei, each in its method's own structure. Each layer's type of structure is assumed, and it may never have been made in that form. A stacking's letters are its planes' sites from the bottom, with capitals for the anions and a space between layers. A step is the electrostatic potential in the vacuum above less that below. With carriers, r²SCAN+rVV10's steps are 38% off those measured in bilayers over one gate, and mostly too high. The atoms are held."], "members": [{"member": "−3×10¹³ electrons/cm²", "r²SCAN+rVV10": -48.5, "LDA": -83.2}, {"member": "−1×10¹³ electrons/cm²", "r²SCAN+rVV10": -57.9, "LDA": -91.3}, {"member": "−0.3×10¹³ electrons/cm²", "r²SCAN+rVV10": -61.7, "LDA": -94.3}, {"member": "0×10¹³ electrons/cm²", "r²SCAN+rVV10": -63.5, "LDA": -95.6}, {"member": "+0.3×10¹³ electrons/cm²", "r²SCAN+rVV10": -48.8, "LDA": -88.1}, {"member": "+1×10¹³ electrons/cm²", "r²SCAN+rVV10": -32.6, "LDA": -73.0}, {"member": "+3×10¹³ electrons/cm²", "r²SCAN+rVV10": -15.9, "LDA": -43.3}], "agreement": {"margin": 0.5, "all methods": {"on_each_member's_sign": {"agree": 7, "disagree": 0}, "on_each_pair's_order": {"agree": 20, "disagree": 0}}, "LDA against r²SCAN+rVV10": {"on_each_member's_sign": {"agree": 7, "disagree": 0}, "on_each_pair's_order": {"agree": 20, "disagree": 0}, "mean_difference": -34.3, "mean_absolute_difference_as_percent_of_the_mean_size": 72.9, "mean_absolute_difference_in_changes_between_members_as_percent_of_their_mean_size": 26.4}}}, {"quantity": "the energy of the bridge over the first hollow (AbA BcB), in meV per cell"}]}